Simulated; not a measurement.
{"formula": "Sc3PSe2", "space_group": "Immm", "property": "relaxed structure and formation energy", "method": {"name": "r²SCAN", "program": "dft", "known_error": "On compounds other than oxides and halides in our tests, it missed measured formation enthalpies by 0.06 eV per atom and volumes by 1.6% on average. Its competing phases and elements may have used any of our builds. Put on one zero, their energies agreed within 0.13 meV per atom in nine of ten, but about one magnetic run in fifty ended in another state."}, "notes": ["A learned potential took the relaxation's first steps, and DFT finished it. No distortion of lower symmetry was looked for, except any that an order of spins or orbitals brings, so the crystal may be unstable against one.", "The hull is built from a list of measured and predicted phases of these elements, in the same method. Most of those were relaxed by a learned potential and then loosely by DFT, which in a few left the potential's cell as it was.", "In our tests the cohesive energies of 22 transition metals missed by 0.4 eV per atom on average, and a compound carries its elements' errors in proportion.", "The states at the Fermi level are averaged over about 0.1 eV.", "A label such as Sc1 counts that element's sites, in the structure's order.", "The formation energy is relative to hcp Sc (ferromagnetic in r²SCAN, unlike the real metal; the moments lower that metal by about 40 meV per Sc atom), black P (measured enthalpies usually start from red P or else from white P, which lies higher) and trigonal Se."], "structure": {"cell": {"a": 3.813, "b": 5.375, "c": 11.638}, "sites": [["Sc", "2a", 0, 0, 0], ["Sc", "4i", 0, 0, 0.3512], ["P", "2d", 0.5, 0, 0.5], ["Se", "4j", 0.5, 0, 0.1708]], "relaxed_in": "r²SCAN", "before_relaxation": {"source": "a calculated one from the Alexandria database", "space_group": "Immm", "cell": {"a": 3.813, "b": 5.384, "c": 11.671}, "sites": [["Sc", "2a", 0, 0, 0], ["Sc", "4i", 0, 0, 0.3511], ["P", "2d", 0.5, 0, 0.5], ["Se", "4j", 0.5, 0, 0.1711]]}}, "values": {"formation_energy_eV_per_atom": -1.846, "energy_above_hull_meV_per_atom": 10, "cohesive_energy_eV_per_atom": 5.27, "band_gap_eV": 0.0, "states_at_fermi_level_per_eV_per_atom": 0.43, "unenhanced_sommerfeld_coefficient_mJ_per_K2_per_mol_of_atoms": 1.02, "density_g_per_cm3": 4.51, "volume_Å3_per_atom": 19.88, "magnetic_order": "none", "dimensions_of_bonding": 3, "is_polar": false, "nearest_neighbours_Å": {"Sc–P": 2.58, "Sc–Se": 2.7}, "neighbours": {"Sc1": "2 P at 2.69 Å and 4 Se at 2.75 Å [ScP₂Se₄ octahedron]", "Sc2": "2 P at 2.58 Å, 4 Se (2 at 2.70 and 2 at 2.84 Å) and 1 Sc at 3.46 Å [ScP₂Se₄ octahedron, angles 84 to 96°]", "P": "6 Sc (4 at 2.58 and 2 at 2.69 Å)", "Se": "6 Sc (2 at 2.70, 2 at 2.75 and 2 at 2.84 Å)"}, "lowest_mixture_of_other_formulas": [{"formula": "Sc6PSe5", "space_group": "C2/m", "share_of_atoms": 0.5, "formation_energy_eV_per_atom": -1.851, "structure_is_from": "Alexandria"}, {"formula": "Sc2PSe", "space_group": "P6_3/mmc", "share_of_atoms": 0.5, "formation_energy_eV_per_atom": -1.861, "structure_is_by_analogy": true}], "energy_above_that_mixture_meV_per_atom": 10}, "notes_on_the_results": {"notes": ["Through its 2 P and 4 Se, each Sc shares edges with 12 Sc, and corners with 6 Sc (Sc–P/Se–Sc 169 to 180°).", "Another structure of this formula, one from Alexandria in space group C2/m, lies 9 meV per atom below the crystal. That structure has a formation energy of −1.855 eV per atom and 19.9 Å³ per atom, and is listed with 12 atoms in its primitive cell. On its own mesh of k-points, that structure's gap is zero in r²SCAN.", "No lower state came from starting with parallel spins."]}, "run_times": {"relaxation_and_ground_state": ["The learned potential PET-MAD, first guess at the structure, which DFT may not use (6 atoms): 13 s on 4 vCPUs (AMD EPYC).", "r²SCAN single point, 5 runs (6 atoms): from 6 s (72 k-points, spin-polarised) to 19 s (960 k-points) on 4 vCPUs (AMD EPYC), summing to 55 s.", "r²SCAN relaxation (6 atoms, 320 k-points, 5 steps): 13 s on 4 vCPUs (AMD EPYC).", "r²SCAN single point with band energies (6 atoms, 432 k-points, bands at 307 k-points): 9 s on 16 vCPUs (AMD EPYC).", "Together these used 7.8 vCPU-minutes."]}}